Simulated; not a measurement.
{"formula": "Ni14PtCu", "space_group": "Amm2", "property": "Bader charges", "method": {"name": "r²SCAN, with Bader's analysis of the density", "program": "our DFT code", "known_error": "In our tests on over 100 crystals, our DFT code's and VASP's mean charges of an element differed by 0.01 e in the median, and by about 0.3 e at most, in perchlorates, where our DFT code's match a calculation with all the electrons."}, "notes": ["Sites are numbered by element in the order of the structure's list, and are given only where an element's atoms differ by 0.05 e or more.", "A Bader charge is not an oxidation state: in a salt it's usually smaller, and in an alloy it also counts how the atoms share the space.", "Our own script averages the atoms' charges, and gives any maximum of the density on a bond between two like atoms of a non-metal or metalloid to those atoms.", "Electrons between the atoms, as in an electride, count as an atom's unless the density has a maximum there.", "The values leave out spin–orbit coupling.", "The remaining notes are on the crystal's structure and ground state.", "r²SCAN can give a metal moments that are too large, or that the real one lacks, and can choose the wrong order."], "structure": {"cell": {"a": 8.157, "b": 4.982, "c": 8.649}, "sites": [["Ni", "2a", 0, 0, 0], ["Ni", "2a", 0, 0, 0.4997], ["Ni", "4c", 0.2452, 0, 0.6633], ["Ni", "4c", 0.2471, 0, 0.1651], ["Ni", "4d", 0, 0.2505, 0.2487], ["Ni", "4e", 0.5, 0.2494, 0.582], ["Ni", "8f", 0.2433, 0.2473, 0.4167], ["Pt", "2b", 0.5, 0, 0.8317], ["Cu", "2b", 0.5, 0, 0.3322]], "relaxed_in": "r²SCAN", "starting_structure": "a calculated one from the Alexandria database"}, "values": {"mean_charges_e": {"Ni": 0.04, "Pt": -0.7, "Cu": 0.14}, "charges_of_unlike_sites_e": {"Ni1": 0.01, "Ni2": -0.05, "Ni3": 0.07, "Ni4": 0.04, "Ni5": -0.02, "Ni6": 0.08, "Ni7": 0.06}, "mean_basin_volumes_Å3": {"Ni": 10.7, "Pt": 16.1, "Cu": 10.2}}, "ground_state": {"method": "r²SCAN", "program": "our DFT code", "energy_above_hull_meV_per_atom": 39, "magnetic_order": "ferromagnetic"}, "run_times": {"this_property": ["Our DFT code, r²SCAN single point with Bader charges (16 atoms, 1,296 k-points, spin-polarised): 6.2 min on 16 vCPUs (AMD EPYC)."]}}